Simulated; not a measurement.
{"capacitor": "A film of wurtzite Al₀.₈₆B₀.₁₄N (0001), 8 cation planes thick, at the polar bulk's lattice, between V-ended VN(111) electrodes", "model": "It's a periodic stack at 0 K, which starts as one domain with abrupt, coherent interfaces, though the search may move their outermost anions. One slab of the electrode joins the film's top to the next image's bottom, which shorts the capacitor. The cell's area is 55.8 Å², each plane has 7 of the film's cations, and the electrodes are strained onto it. The alloy is one ordered arrangement, with the same composition in every layer, and its rarer cations in zigzag chains of neighbours across the film, so its gap can differ from a random alloy's. Unless a change is named, the film starts stoichiometric, in whole bilayers. Polarisation is counted from the flat, layered form's, so it points to the metal-polar face.", "method": "Plane-wave PAW DFT in VASP 6.6.1 at 520 eV, with 4 irreducible k-points, Gaussian smearing of 0.15 eV and no spin. For each face the learned potential PET-MAD proposed structures, from a basin-hopping search of the registry and the outermost atoms' places, at one orientation of the electrode. Where it found several low ones, they were ranked by three DFT steps each, in a film of 6 cation planes whose middle was held as in the bulk. The whole stack's atoms and its third cell vector were then relaxed in r²SCAN+rVV10, with PET-MAD proposing the steps. Every other method is a single point on that structure. A barrier is the distance from the Fermi level to the film's band edge, extrapolated to its outermost cations along the straight line of the electrostatic potential at its middle's atoms, whose slope is the field. In a polar (001) fluorite that line is fitted with a tail from each face, which falls to 31% a plane, so its field is the one that the middle would have without the faces' distortions. r²SCAN+rVV10's edges are those of a crystal that repeats the film's middle, on a Γ-centred mesh and without spin–orbit coupling. Each other method's edges are those, moved by its difference from r²SCAN+rVV10 in the bulk. r²SCAN+rVV10, PBEsol, LDA and RPBE, whose gaps are too small, are each self-consistent in the whole stack. The values with HSE06's edges keep r²SCAN+rVV10's potential and Fermi level in the stack. The polarisation is the Berry phase of the crystal that repeats the middle, and the displacement field adds the electrons' response to the film's field, by PBEsol's optical permittivity. A layer's offset is null where it lacks a fifth or more of the bulk's anions. A contact is a pair within 1.2 times the sum of its covalent radii, and isn't a bond where anions lie between two metals.", "known_errors": "These ideal interfaces miss our marks against measured ones, which are rough, oxidised and full of defects. Our 52 barriers with HSE06's edges are a mean of 0.6 eV (28%) off, counting three that we couldn't calculate as wholly wrong, and their changes between electrodes 0.47 eV (94%), with 71% of signs right. In GaN the Fermi level always came out too near the valence band, by up to 1.2 eV. In our own tests, HSE06 in the whole stack differed from its edges alone by a mean of 0.15 eV, and by up to 0.7 (25%). An electrode twice as thick moved two stacks' barriers by up to 0.07 eV (3%), and Quantum ESPRESSO matched VASP's PBEsol barriers to a mean of 0.01 eV (under 1%). The barriers' changes on switching also miss our mark. Eight are a mean of 0.7 eV (130%) from measured ones, which is worse than guessing no change. SrRuO₃'s screening length on BaTiO₃ is 2.1 and 3.4 times two measured ones. An electrode twice as thick moved two stacks' changes by 0.05 eV (14 and 10%). Faces of nearly the same energy can have very different barriers, and the search can miss a lower one. Between HfO₂, Hf₀.₅Zr₀.₅O₂ and ZrO₂ on one electrode, beyond the usual shift between those films, 30% of the barriers differed by over 0.25 eV (14% of their mean), and the worst by 2.5 eV, which can reverse the change on switching. So such a difference may come from the face that was found, and not from the film or electrode.", "numerical_checks": "The relaxation took 11 DFT points, and left a largest force of 0.028 eV/Å. A single point with spin ended with moments of up to 1.37 µB, on V, and an energy 2.017 eV a cell lower. A finer k-mesh moves PBEsol's barriers by up to 0.003 eV (0.1% of its gap), and the voltage across the film from 0.210 to 0.207 V (by 2%). Spin moves r²SCAN+rVV10's barriers by up to 0.064 eV (1.2% of its gap), and the voltage across the film from 0.277 to 0.192 V (by 31%).", "doubts": ["Some of these results are doubtful; see the notes after them."], "the_film's_bulk": {"lattice": "stress-free", "atoms_in_its_cell": 28, "that_cell's_r²SCAN+rVV10_edges_A": [8.015, 8.035, 4.827], "angles_deg": [90.0, 90.0, 120.0], "gaps_eV": {"r²SCAN+rVV10": 5.15, "PBEsol": 4.47, "LDA": 4.57, "RPBE": 4.58, "TASK": 6.17, "HSE06": 5.92}, "the_polar_phase's_r²SCAN+rVV10_polarisation_across_the_film_uC_per_cm2": 138.1, "its_PBEsol_optical_permittivity": 4.79}, "the_electrodes": {"crystal": "rock-salt VN", "face": "V-ended VN(111)", "r²SCAN+rVV10_bulk_a_b_c_A": [4.097, 4.097, 4.097], "principal_strains_to_fit_the_film_percent": [4.8, 4.5], "atomic_planes": 9, "atoms_in_its_first_plane": {"V": 7}}, "on_switching": {"about": "The downward state is the upward one inverted. Each polarity has its own lowest interfaces, so these include any change in their bonding or registry, which a real electrode may not follow. The effective screening length is ε₀ times the barrier's change over the displacement field's, and is negative where that bonding outweighs the imperfect screening.", "either_electrode": {"electron_barrier_with_the_polarisation_pointing_away_less_towards_it_eV": {"r²SCAN+rVV10": -0.28, "PBEsol": -0.21, "LDA": -0.18, "RPBE": -0.23, "the_methods_agree_in_sign": "yes", "PBEsol_on_a_finer_k-mesh": -0.21, "r²SCAN+rVV10_with_spin": -0.19}, "r²SCAN+rVV10_effective_screening_length_A": -0.009}}, "polarised_upwards": {"outcome": "It stays polar, with 101% of the bulk's polarisation across its middle.", "between_the_outermost_cation_planes_A": 17.24, "barriers_at_the_bottom_and_top_eV": {"HSE06's edges on r²SCAN+rVV10's line-up": {"for_electrons": [2.28, 2.56], "for_holes": [3.6, 3.32]}, "r²SCAN+rVV10": {"for_electrons": [2.16, 2.44], "for_holes": [2.95, 2.67]}, "PBEsol": {"for_electrons": [1.84, 2.05], "for_holes": [2.58, 2.37]}, "LDA": {"for_electrons": [1.95, 2.13], "for_holes": [2.57, 2.39]}, "RPBE": {"for_electrons": [1.88, 2.11], "for_holes": [2.66, 2.42]}, "PBEsol_on_a_finer_k-mesh": {"for_electrons": [1.84, 2.05], "for_holes": [2.58, 2.38]}, "r²SCAN+rVV10_with_spin": {"for_electrons": [2.18, 2.37], "for_holes": [2.93, 2.74]}}, "upward_field_in_the_film_MV_per_cm": {"r²SCAN+rVV10": 1.6, "PBEsol": 1.2, "LDA": 1.0, "RPBE": 1.4}, "r²SCAN+rVV10_in_the_middle": {"upward_polarisation_of_its_structure_at_no_field_uC_per_cm2": 139.5, "upward_displacement_field_uC_per_cm2": 140.2, "strain_across_the_film_percent": 0.2}, "r²SCAN+rVV10_cation_planes_from_the_bottom": {"height_A": [0.0, 2.4, 4.81, 7.23, 9.65, 12.07, 14.5, 17.24], "cations'_offset_above_their_layer's_anions_A": [0.62, 0.56, 0.56, 0.56, 0.56, 0.57, 0.56, 0.53], "that_offset_in_the_bulk_A": [0.56, 0.56, 0.56, 0.56, 0.56, 0.56, 0.56, 0.56], "states_at_the_Fermi_level_per_eV_and_cation": [0.013, 0.00094, 0.00011, 1.6e-05, 2.9e-05, 0.0003, 0.0035, 0.02], "cations'_mean_Bader_charge_e": [2.36, 2.37, 2.37, 2.37, 2.37, 2.37, 2.37, 1.73]}, "r²SCAN+rVV10_interfaces": {"bottom": {"outermost_cations_to_the_electrode's_first_plane_A": 2.49, "that_plane's_buckling_A": 0.27, "outermost_non-metals'_heights_beyond_those_cations_A": {"N": [0.4, 0.55, 0.57, 0.58, 0.6, 0.67, 0.99]}, "contacts_from_the_film_to_the_electrode": [{"pair": "N–V", "per_nm2": 19.7, "shortest_and_mean_A": [2.05, 2.25]}, {"pair": "Al–V", "per_nm2": 23.3, "shortest_and_mean_A": [2.6, 2.96]}], "this_face_has_reacted": "The electrode took 1 of the film's N in each cell, against 7 of its cations in a plane.", "Bader_charge_of_the_electrode's_nearer_half_e_per_nm2": 5.37, "outermost_non-metals'_mean_Bader_charges_e": {"N": -2.24}, "search": "PET-MAD relaxed 192 structures, and DFT tried 4. In J/m² over the chosen one they had 0.00, 0.06, 0.06, 0.11 in r²SCAN+rVV10, roughly, and 0.00, 0.05, 0.06, 0.07 on PET-MAD."}, "top": {"outermost_cations_to_the_electrode's_first_plane_A": 2.46, "that_plane's_buckling_A": 0.18, "outermost_non-metals'_heights_beyond_those_cations_A": {"N": [-0.86, -0.85, -0.83, -0.83, -0.78, -0.7, 1.12]}, "contacts_from_the_film_to_the_electrode": [{"pair": "N–V", "per_nm2": 5.4, "shortest_and_mean_A": [2.02, 2.06]}, {"pair": "Al–V", "per_nm2": 21.5, "shortest_and_mean_A": [2.63, 2.86]}, {"pair": "B–V", "per_nm2": 1.8, "shortest_and_mean_A": [2.83, 2.83]}], "the_film_is_reconstructed_here": "Its last bilayer has flipped over, with N outside its cations.", "Bader_charge_of_the_electrode's_nearer_half_e_per_nm2": 1.13, "outermost_non-metals'_mean_Bader_charges_e": {"N": -2.36}, "search": "PET-MAD relaxed 192 structures, and DFT tried 4. In J/m² over the chosen one they had 0.08, 0.00, 0.15, 0.31 in r²SCAN+rVV10, roughly, and -0.02, 0.00, 0.06, 0.17 on PET-MAD."}}, "r²SCAN+rVV10_structure": {"formula": "N84B8Al48V35", "cell_A": [[8.015, 0.0, 0.0], [-4.021, 6.956, 0.0], [-2.649, -2.583, 30.929]], "only_these_atoms_are_printed": "those from 0.7 Å inside the outermost cations' planes to 3.7 Å outside", "atoms_x_y_z_A": "N 3.04 6.91 -3.45; N -0.31 2.71 -3.42; N 2.51 3.83 -3.39; N 4.93 1.80 -3.37; N 5.26 4.70 -3.34; N 0.01 5.71 -3.30; N 1.91 1.03 -3.30; V 0.82 4.14 -2.57; V 3.22 2.26 -2.56; V 3.58 5.30 -2.52; V 6.06 3.09 -2.50; V 5.31 0.01 -2.49; V -1.86 6.21 -2.47; V 0.14 1.05 -2.31; N 6.68 1.58 -0.99; N -1.76 4.40 -0.67; N 1.13 3.40 -0.60; N 1.46 0.28 -0.58; N 3.84 2.38 -0.57; N 0.53 6.43 -0.55; N 3.55 5.56 -0.40; Al -0.60 3.06 -0.09; Al 1.75 5.11 -0.08; Al 5.13 1.13 -0.05; Al 4.53 4.02 -0.04; Al -1.18 6.03 0.03; Al 2.14 1.97 0.03; B -3.70 6.67 0.20; B 2.55 0.50 17.04; Al 4.02 2.36 17.14; Al 0.65 6.30 17.17; Al -1.76 4.46 17.22; Al 1.17 3.22 17.22; Al 6.67 1.49 17.44; Al 3.27 5.07 17.48; N 3.21 0.61 18.36; V 2.83 6.86 19.60; V -0.19 6.09 19.67; V 4.34 1.78 19.69; V -0.69 2.93 19.71; V 1.75 0.88 19.72; V 2.11 3.94 19.73; V 4.99 4.78 19.78; N -0.08 1.24 20.52; N 0.43 4.35 20.54; N 5.17 0.25 20.57; N -1.94 6.12 20.60; N 5.50 3.17 20.63; N 2.71 2.35 20.65; N 3.31 5.19 20.67"}}, "notes_on_the_results": {"doubts": ["In this stack, the bottom face reacted in the search and isn't abrupt, as the electrode took 1 of the film's N in each cell, against 7 of its cations in a plane.", "In this stack, spin moves r²SCAN+rVV10's barriers by up to 0.064 eV (1.2% of its gap), and the voltage across the film from 0.277 to 0.192 V (by 31%)."]}, "run_times": ["r²SCAN+rVV10 relaxation of the film's bulk crystal in VASP (28 atoms): 6,604 s on 32 vCPUs (AMD EPYC).", "r²SCAN+rVV10, PBEsol, LDA, RPBE, TASK band edges of the film's bulk crystal in VASP (28 atoms): 261 s on 32 vCPUs (Intel Xeon).", "HSE06 band edges of the film's bulk crystal in VASP (28 atoms): 4,354 s on 32 vCPUs (AMD EPYC).", "r²SCAN+rVV10 Berry phases and PBEsol optical permittivity of the film's bulk crystal in VASP (28 atoms): 1,156 s on 32 vCPUs (AMD EPYC).", "r²SCAN+rVV10 relaxation of an electrode's bulk crystal in VASP (8 atoms): 736 s on 16 vCPUs (AMD EPYC).", "search for an interface's structure with the learned potential PET-MAD, 2 runs (119 atoms): 504 to 557 s each on 32 vCPUs (AMD EPYC, Intel Xeon).", "first relaxation of a capacitor with the learned potential PET-MAD, 8 runs (147 to 175 atoms): 22 to 29 s each on 8 vCPUs (AMD EPYC).", "r²SCAN+rVV10 relaxation of a capacitor in VASP, with steps from PET-MAD, 8 runs (147 to 175 atoms): 2,280 to 8,194 s each on 32 vCPUs (AMD EPYC, Intel Xeon).", "r²SCAN+rVV10 single point of a capacitor in VASP, with Bader charges by critic2 (175 atoms): 1,038 s on 32 vCPUs (Intel Xeon).", "PBEsol, LDA, RPBE single points of a capacitor in VASP (175 atoms): 1,205 s on 32 vCPUs (AMD EPYC).", "PBEsol single point of a capacitor in VASP (175 atoms): 1,313 s on 32 vCPUs (AMD EPYC).", "r²SCAN+rVV10 single point of a capacitor with spin in VASP (175 atoms): 3,109 s on 32 vCPUs (AMD EPYC).", "single points of a capacitor in VASP, with no result: 2,053 s on 32 vCPUs (AMD EPYC).", "r²SCAN+rVV10 band edges and Berry phase of a crystal that repeats the film's middle in VASP (28 atoms): 218 s on 32 vCPUs (AMD EPYC)."]}